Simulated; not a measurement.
{"formula": "TlSrSBr", "space_group": "R3m", "property": "spin–orbit splittings at the band edges", "method": {"name": "r²SCAN with spin–orbit coupling", "program": "dft", "known_error": "In our tests on 11 semiconductors with no atom heavier than tellurium, r²SCAN's split-off energies were typically 5% under the measured ones (in Carrier and Wei, arXiv:cond-mat/0403409), while its gaps are usually too narrow, and its spin splittings have had only one test against measurement (Sakano et al., arXiv:1205.3005)."}, "notes": ["The bands, and so the gap, were made self-consistent with spin–orbit coupling, with no atom moved.", "Coordinates of k are in the reciprocal axes of the conventional cell.", "The remaining notes are on the crystal's structure and ground state.", "Without spin–orbit coupling, the gap in r²SCAN+rVV10 of a halide of Tl or Pb is typically about 10% too narrow.", "With spin–orbit coupling a gap in r²SCAN+rVV10 is usually too narrow, so it needn't be nearer the real one than the gap without."], "values": {"r²SCAN_gap_without_the_coupling_eV": 3.02, "r²SCAN_gap_with_the_coupling_eV": 2.83, "valence_top_at": "zone-boundary point k = (0, 0, 1.5)", "conduction_bottom_at": "near k = (0.44, 0.13, 0.5)", "valence_spin_splitting_meV": 0, "valence_spin_splitting_coefficient_α_eV_Å": 0.07, "conduction_spin_splitting_meV": 250, "conduction_spin_splitting_coefficient_α_eV_Å": 0.69}, "structure": {"cell": {"a": 4.302, "c": 23.847}, "sites": [["Tl", "3a", 0, 0, 0], ["Sr", "3a", 0, 0, 0.193], ["S", "3a", 0, 0, 0.5914], ["Br", "3a", 0, 0, 0.7822]], "relaxed_in": "r²SCAN+rVV10", "starting_structure": "a calculated one from the Alexandria database"}, "ground_state": {"method": "r²SCAN+rVV10", "program": "dft", "energy_above_hull_meV_per_atom": 47, "magnetic_order": "none"}, "notes_on_the_results": {"notes": ["Without the coupling, neither edge is a threefold level that lies clear of the other bands, so no split-off energy is given.", "Spins at the valence edge: the band's two branches lie within 1 meV of each other. Near the zone-boundary point k = (0, 0, 1.5) they part by 2αk, with a linear coefficient α of 0.07 eV Å across [0 0 1] and next to nothing along it. The spins circle round the point at right angles to k, in Rashba's pattern. Their component along any one axis makes up at most 50% of their squared length, with each direction of k weighted by its splitting squared. Rashba's pattern makes up 100% of the spins' squared length, with the same weights.", "Spins at the conduction edge: the band's two branches lie 246 meV apart. The edge lies 0.183 Å⁻¹ from the zone-boundary point k = (0.5, 0, 0.5), where time reversal makes them meet, and 61 meV lower than the band there. Near that point they part by 2αk, with a linear coefficient α of 0.69 eV Å along [0 1 0], 0.43 roughly along [2 1 0], and next to nothing at right angles to both. The spins mix Rashba's pattern with Dresselhaus's. Their component along any one axis makes up at most 71% of their squared length, with each direction of k weighted by its splitting squared. Rashba's pattern makes up 45% of the spins' squared length, with the same weights."]}, "run_times": {"this_property": ["r²SCAN single point, 2 runs (4 atoms): 4 s (81 k-points) and 8 s (392 k-points) on 4 vCPUs (Intel Xeon).", "r²SCAN single point with band energies, 2 runs (4 atoms, 81 k-points): 5 s (bands at 8 k-points) and 8 s (bands at 50 k-points) on 4 vCPUs (Intel Xeon).", "r²SCAN+SOC single point with band energies (4 atoms, 81 k-points, with a search for the band edges over many further k-points): 14 s on 16 vCPUs (Intel Xeon).", "Together these used 5.4 vCPU-minutes."]}}